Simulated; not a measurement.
{"formula": "ZnAu2F8", "space_group": "P2_1/c", "property": "vacancy", "of": {"defect": "F vacancy", "site": ["F", "4e", 0.4357, 0.7006, 0.2783], "charge": 0}, "method": {"name": "r²SCAN supercell, relaxed in a fixed cell", "program": "dft", "known_error": "In 25 pure metals the vacancy's energy was 0.3 eV from the measured one on average and up to 1.1 eV off, and five vacancies other than O's in compounds with a gap were 0.2 to 1.1 eV too low; no alloy or metallic compound was checked, and of magnetic compounds only two oxides, whose O vacancies were 0.3 and 0.9 eV too high."}, "notes": ["It is in a supercell of 88 atoms that repeats every 11.0 Å.", "In the compound the chemical potential of F is at most its element's, and wherever it is lower, the vacancy costs less by as much.", "Only the neutral defect was calculated, though in a crystal with a gap a charged one may cost less.", "An element's sites are numbered in the order in which the structure lists them.", "The values leave out spin–orbit coupling.", "The remaining notes are on the crystal's structure and ground state.", "In our tests on compounds of Rh, Ir, Pd, Pt or Au with oxygen or a halogen, the gap in r²SCAN was typically 30 to 50% narrower than HSE06's, which may itself be too wide."], "caution": "The crystal's structure or ground state is in some doubt; see the notes after the results.", "values": {"formation_energy_with_its_atom_put_in_its_element_eV": 2.67, "the_same_with_no_atom_moved_eV": 2.95, "element_as": "F₂ molecules", "change_of_net_moment_muB": 1.0}, "structure": {"cell": {"a": 5.517, "b": 5.509, "c": 10.777, "beta": 109.73}, "sites": [["Zn", "2a", 0, 0, 0], ["Au", "4e", 0.3673, 0.2057, 0.3367], ["F", "4e", 0.0674, 0.1004, 0.1914], ["F", "4e", 0.1657, 0.2052, 0.4561], ["F", "4e", 0.329, 0.6902, 0.5199], ["F", "4e", 0.4357, 0.7006, 0.2783]], "relaxed_in": "r²SCAN", "starting_structure": "a measured one from the Crystallography Open Database"}, "ground_state": {"method": "r²SCAN", "program": "dft", "energy_above_hull_meV_per_atom": 0, "magnetic_order": "none"}, "notes_on_the_results": {"notes": ["Of the sites that DFT relaxed, the cheapest is F4.", "Relaxing moves the nearest atom, Au, by 0.03 Å inwards.", "The crystal's gap in r²SCAN is 2.31 eV, and the vacancy leaves 1.0 electrons in it, about 0.6 eV above the valence band, and 1.0 empty states in it, about 2.0 eV above the valence band. Further filled levels lie up to about 0.2 eV above the valence band.", "A learned potential (PET-OMat) gave DFT its first guesses, and found no other low minimum by pushing the atoms around this vacancy. Also relaxed: F1, 0.30 eV higher (its largest move is F's 1.54 Å, its shortest new contact is F–Zn at 2.02 Å and its highest filled level lies about 0.5 eV above the valence band); F3, 0.56 eV higher (its largest move is F's 0.45 Å and its highest filled level lies about 0.9 eV above the valence band); F2, 0.81 eV higher (its largest move is Zn's 0.28 Å and its highest filled level lies about 1.1 eV above the valence band).", "The remaining notes are on the crystal's structure and ground state.", "Learned potentials relaxed some other structures of this formula and put them higher, and DFT didn't calculate them, so one may still be lower."]}, "run_times": {"this_property": ["The learned potential PET-OMat, relaxations of a supercell with a vacancy (87 atoms, 4 defect positions): 76 s on 16 vCPUs (Intel Xeon).", "r²SCAN relaxation in a fixed cell, 13 runs (6 k-points): from 30 s (88 atoms, 5 steps) to 91 s (87 atoms, spin-polarised, 4 steps) on 16 vCPUs, summing to 13 min.", "r²SCAN single point, 17 runs (87 atoms, spin-polarised): from 37 s (6 k-points) to 1.8 min (18 k-points) on 16 vCPUs, summing to 14 min.", "r²SCAN single point, 2 runs (22 atoms): 12 s (24 k-points) and 21 s (72 k-points) on 4 vCPUs (AMD EPYC).", "Together these used 7.5 vCPU-hours.", "Its runs, timed or not, include those on the perfect crystal, but not any shared ones behind its element's energy."]}}